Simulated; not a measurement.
{"formula": "BiRhSe", "space_group": "P2_13", "property": "Seebeck coefficient against doping and temperature", "of": {"carriers": "electrons"}, "method": {"name": "Boltzmann equation at a constant relaxation time, on HSE06's bands with spin–orbit coupling, as our own script fitted them to its levels and r²SCAN's", "program": "The DFT code and BoltzTraP2 26.3.1", "known_error": "In our tests on 16 doped crystals with gaps under 1 eV in r²SCAN, it missed 66 measured coefficients by 20 μV/K in the median, and nine in ten by under 70."}, "notes": ["BoltzTraP2 interpolated the bands from 270 k-points that symmetry leaves distinct, and misses further points near the edges by about 2 meV.", "The undoped values hang on the gap, and the coefficient above all on the assumption that electrons and holes have the same relaxation time. At 300 K they hold only for a perfect crystal, since a real one's defects can outnumber so few carriers. At 300 K the coefficient can be tens of μV/K off, since the sums count no state over 18 kT from the Fermi level.", "Each mass is that of one parabolic band with as many electrons and the same conductivity or Seebeck coefficient. Those are of the electrons alone, and count the undoped crystal's own among them.", "While one sign of carrier conducts, the coefficient depends on how the relaxation time changes with energy, and not on its length. The second set of values has scattering in proportion to the density of states, which in doped crystals missed measurements by more, nearly always falling short, and sometimes had the wrong sign.", "Doping only moves the Fermi level in the static crystal's bands, which is crude at 10²¹ per cm³. Phonon drag and polarons are left out, and whether the crystal can be so doped or so heated isn't calculated.", "The remaining notes are on the crystal's structure and ground state.", "Without spin–orbit coupling, the gap in r²SCAN of a compound of Pb, Bi or Po can be far wider than the real one, as it is in PbTe and Bi₂Te₃.", "With spin–orbit coupling a gap in r²SCAN is usually too narrow, so it needn't be nearer the real one than the gap without."], "caution": "Some of these results are doubtful; see the notes after them.", "structure": {"cell": {"a": 6.34}, "sites": [["Bi", "4a", 0.371, 0.371, 0.371], ["Rh", "4a", 0.0125, 0.0125, 0.0125], ["Se", "4a", 0.622, 0.622, 0.622]], "relaxed_in": "r²SCAN", "starting_structure": "a calculated one from the Materials Project"}, "values": {"net_doping_per_cm3": [1e+18, 1e+19, 1e+20, 1e+21], "seebeck_coefficient_microvolt_per_K": {"300 K": [-616, -419, -228, -72], "600 K": [-74, -482, -309, -130], "900 K": [104, -81, -340, -169]}, "seebeck_coefficient_with_scattering_by_density_of_states_microvolt_per_K": {"300 K": [-560, -363, -182, -41], "600 K": [191, -400, -257, -84], "900 K": [224, 103, -266, -120]}, "conductivity_over_relaxation_time_1e18_per_ohm_m_s": {"300 K": [0.024, 0.25, 2.6, 32], "600 K": [0.077, 0.29, 2.9, 31], "900 K": [0.84, 0.82, 3.1, 30]}, "undoped_seebeck_coefficient_microvolt_per_K": {"300 K": 530, "600 K": 228, "900 K": 124}, "undoped_seebeck_coefficient_with_scattering_by_density_of_states_microvolt_per_K": {"300 K": 777, "600 K": 378, "900 K": 234}, "undoped_conductivity_over_relaxation_time_1e18_per_ohm_m_s": {"300 K": 0.00017, "600 K": 0.084, "900 K": 0.85}, "undoped_carriers_of_each_sign_per_cm3": {"300 K": 1600000000000000.0, "600 K": 8.6e+17, "900 K": 9.7e+18}, "fermi_level_above_the_conduction_band_bottom_eV": {"300 K": [-0.12, -0.06, 0.01, 0.16], "600 K": [-0.26, -0.16, -0.04, 0.14], "900 K": [-0.29, -0.26, -0.11, 0.11]}, "conductivity_mass_in_electron_masses": {"300 K": [1.2, 1.1, 1.1, 0.88], "600 K": [0.98, 0.98, 0.96, 0.9], "900 K": [0.95, 0.95, 0.94, 0.93]}, "seebeck_mass_in_electron_masses": {"300 K": [2.6, 2.6, 2.6, 2.5], "600 K": [2.6, 2.6, 2.5, 2.5], "900 K": [2.5, 2.5, 2.5, 2.4]}, "highest_power_factor_over_relaxation_time_1e10_W_per_m_K2_s": {"300 K": 18, "600 K": 53, "900 K": 87}, "doping_at_that_power_factor_per_cm3": {"300 K": 4e+20, "600 K": 1e+21, "900 K": 1e+21}, "seebeck_coefficient_at_that_power_factor_microvolt_per_K": {"300 K": -126, "600 K": -130, "900 K": -169}, "gap_of_these_bands_eV": 0.54}, "ground_state": {"method": "r²SCAN", "program": "dft", "energy_above_hull_meV_per_atom": 0, "magnetic_order": "none"}, "notes_on_the_results": {"notes": ["The bands are r²SCAN's, corrected by a fit to HSE06's own levels at 34 k-points. Near the edges the fit misses a point that is left out of it by about 8 meV, on average.", "The bands have a gap of 0.54 eV, against a gap of 0.33 eV in r²SCAN with spin–orbit coupling.", "Within 0.3 eV of their bottom, the conduction bands have minima at a point near k = (0.07, 0.05, 0) (one valley, with one spin), at a point near k = (0.08, 0, 0) (one valley, with one spin, 0.02 eV higher), at a point near k = (0.47, 0.47, 0.47) (one valley, shared by 2 bands, 0.03 eV higher) and at Γ (one valley, 0.14 eV higher). Here k is in the reciprocal axes of the conventional cell. Valleys with a barrier of under 15 meV between them count as one. Where the coupling parts the spins, a valley that is named for a point may lie beside it.", "The undoped crystal's own electrons and holes change the coefficient by 10 μV/K or more up to 10¹⁹ per cm³ at 600 K and up to 10²⁰ at 900 K, and the second set's often at heavier doping and lower temperature too. Those values, of which some even have their sign reversed, hang on the gap, and on giving electrons and holes the same relaxation time.", "The highest power factor is sought among the dopings of 10¹⁷ to 10²¹ per cm³ that give the coefficient the carriers' own sign, and leave the Fermi level within 0.5 eV of the gap. At 600 and 900 K it is still rising at one of those limits."]}, "run_times": {"this_property": ["r²SCAN+SOC single point with band energies, 10 runs (12 atoms, 5×5×5 k-mesh): from 12 s (bands at 4 k-points) to 74 s (bands at 74 k-points) on 16 vCPUs (AMD EPYC), summing to 6.7 min.", "Gaussian-process model of a hybrid's correction to the bands, 3 runs: 1 to 2 s each on 4 vCPUs (AMD EPYC), summing to 5 s.", "HSE06+SOC single point with band energies, 5 runs (12 atoms, 3×3×3 k-mesh, bands at 6 k-points, light settings): 2.1 to 3.2 min each on 32 vCPUs (AMD EPYC), summing to 13 min.", "BoltzTraP2, band interpolation and Boltzmann transport (12 atoms, 18 bands, 270 irreducible k-points): 13 s on 4 vCPUs (AMD EPYC).", "BoltzTraP2, band interpolation and search for valleys (12 atoms, 18 bands, 270 irreducible k-points): 8 s on 4 vCPUs (AMD EPYC).", "Together these used 8.6 vCPU-hours."]}}